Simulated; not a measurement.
{"formula": "Cs3Sb2I9", "space_group": "P-3m1", "property": "the band gap in LAK, TASK, mTASK or HLE17, semilocal stand-ins for a hybrid", "method": {"name": "a meta-GGA made for gaps, starting from the crystal as relaxed in r²SCAN+rVV10", "program": "VASP 6.6.1", "settings": {"functional": "LAK"}, "run_in": "LAK", "in_general": "Each meta-GGA is self-consistent on the ground state's structure and magnetic order, without spin–orbit coupling. In our tests against measured gaps, mean errors for s–p semiconductors and wide-gap insulators were: TASK +0.1 and −0.5 eV, mTASK +0.4 and +0.5, LAK −0.2 and −2.4, HLE17 −0.3 and −1.7, and r²SCAN −0.6 and −2.5. All were low for oxides with empty d shells, and TASK averaged −0.7 in oxides and fluorides. VASP gives the levels, and our own scripts find the band edges. Any check in GPAW calls Libxc through a wrapper of our own for LAK and HLE17, and makes some of its PAW files afresh."}, "structure": {"cell": {"a": 8.39, "c": 10.364}, "sites": [["Cs", "1a", 0, 0, 0], ["Cs", "2d", "1/3", "2/3", 0.3294], ["Sb", "2d", "1/3", "2/3", 0.8105], ["I", "3e", 0.5, 0, 0], ["I", "6i", 0.1656, 0.8344, 0.6614]], "relaxed_in": "r²SCAN+rVV10", "starting_structure": "a measured one from the Crystallography Open Database"}, "values": {"band_gap_in_LAK_in_eV": 1.52, "excess_of_the_least_direct_gap_over_the_band_gap_in_LAK_in_eV": 0.04}, "notes_on_the_results": {"notes": ["Band gap in LAK, by VASP, on the structure that r²SCAN+rVV10 gave: 1.52 eV, indirect, from a point near k = (0.13, 0.07, 0) to Γ. At their nearest, the two edges' k-points lie 0.15 Å⁻¹ apart. The least direct gap is 1.55 eV, at Γ. Here k is in the reciprocal axes of the conventional cell.", "Band gap in r²SCAN+rVV10 itself, by our DFT code in the ground state: 1.53 eV, indirect, from a point near k = (0.13, 0.07, 0) to Γ."]}, "run_times": {"this_calculation": ["VASP, LAK ground state and band-edge search (14 atoms, 18 k-points): 10 min on 16 vCPUs (Intel Xeon)."]}}